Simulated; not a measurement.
{"formula": "LaCu2In2", "space_group": "I4/mmm", "property": "optical response and colour of a metal", "method": {"name": "r²SCAN", "program": "dft", "known_error": "In our tests on 21 metals, its reflectance near 633 nm missed the measured one by 4 percentage points in the median, but by 19 to 28 in copper, TiN and AuAl₂, and in an earlier test by 38 in VN."}, "notes": ["The spectrum is that of independent particles, without local fields or spin–orbit coupling. The free electrons' damping isn't calculated, but taken as 0.1 eV. The transitions between bands are smeared by 0.1 eV, and their lifetimes, which would smooth peaks and dips, are left out.", "A reflectance is a flat surface's at normal incidence, and the colour is that of its mirror reflection in daylight. They and ε are means over polarisations. The film is free-standing and has that mean ε, and the sunlight is AM1.5G. The sphere is far smaller than the wavelength, and a value for a range is a mean over photon energy. The dip is the lowest clear local minimum from 390 to 750 nm, and its place is only rough.", "r²SCAN puts the filled d bands of Cu too high, so any transitions from them begin too low, in a true metal by some tenths of an eV. r²SCAN misplaces the f levels of La, so the transitions from or to them are unreliable.", "The lowest plasmon is taken as the first energy at which ε₁ rises through zero with an ε₂ under 2, or under 5 if that zero is sharp. The strongest peak of energy loss can lie far higher. Over 8 eV ε₁ often grazes zero, so the plasmon can be many eV wide, and another zero could have counted. Its energy hasn't been tested against measurement."], "structure": {"cell": {"a": 4.341, "c": 11.329}, "sites": [["La", "2a", 0, 0, 0], ["Cu", "4e", 0, 0, 0.3934], ["In", "4d", 0, 0.5, 0.25]], "relaxed_in": "r²SCAN", "starting_structure": "a calculated one from the Alexandria database"}, "values": {"unscreened_plasma_energy_of_free_electrons_eV": 5.29, "least_unscreened_plasma_energy_over_polarisations_eV": 4.35, "polarisation_of_plasmon_and_onset": "across c", "lowest_plasmon_eV": 12.06, "interband_onset_eV": null, "reflectance_percent": {"450 nm": 45, "550 nm": 53, "633 nm": 56, "650 nm": 55}, "permittivity_at_633_nm": {"ε1": -4.8, "ε2": 15}, "dip_in_reflectance": {"wavelength_nm": 410, "reflectance_percent": 41}, "interband_ε2": {"0.5 eV": 39, "0.75 eV": 40, "1 eV": 31, "1.25 eV": 19, "1.5 eV": 13, "2 eV": 14, "3 eV": 11, "5 eV": 6.7}, "plasmonic_quality_−ε1/ε2_at_633_nm": 0.32, "colour_CIELAB": {"L*": 78, "a*": 0, "b*": 8, "C*": 8}, "sunlight_absorbed_by_an_opaque_piece_percent": 39, "daylight_through_a_10_nm_film_percent": 34, "width_of_hyperbolic_range_eV": 0.0, "absorption_of_a_small_sphere_in_water_um2_per_um3": {"400 to 700 nm": 20, "700 to 1350 nm": 7.0}, "mean_interband_ε2_from_800_to_2500_nm": 28}, "ground_state": {"method": "r²SCAN", "program": "dft", "energy_above_hull_meV_per_atom": 30, "magnetic_order": "none"}, "notes_on_the_results": {"notes": ["The free electrons' plasma energy is 5.29 eV (5.7 across c and 4.4 along c). The plasmon is given for light polarised across c, where the crystal conducts best. That polarisation's ε₁ first rises through zero at 2.87 eV, but with an ε₂ of 9.3 that is too damped to count as a plasmon. The lowest zero that is sharp, or has little loss, is the plasmon at 12.06 eV.", "Up to 8 eV, the mean ε₂ of the transitions between bands has local peaks of 14 at 3.7 eV and 5.0 at 6.7 eV. For light polarised across c, the ε₂ of the transitions between bands is already over 1 at 0.3 eV, the lowest energy that is looked at, so no onset is given. A clear window, in which it stays under 1 just above the plasmon, is looked for only where the plasmon lies under 5 eV.", "At 633 nm, by axis, ε is −8.5 + 17i across c and 2.7 + 12i along c. Depending on the polarisation, it reflects 63% across c and 41% along c, a contrast of 22 points.", "The absorption of a small sphere of it in water has no strong, clear peak between 0.5 and 5 eV, but rises to 79 μm² per μm³ by 5 eV. The sphere's plasmon needs ε₁ near −3.5 and a small ε₂.", "From 1.72 eV to 2.86 eV, ε₁ is negative for one polarisation and positive for another, and that is the widest of several such stretches. But to count as hyperbolic it has to be larger in size than ε₂ in both, and no such range is 0.05 eV wide. Within that stretch it comes nearest at 2.44 eV, where ε is −4.0 + 9.9i across c and 4.4 + 13i along c."]}, "run_times": {"this_property": ["r²SCAN single point with independent-particle optics (5 atoms, 576 k-points, 82 bands, k·p interpolation between the k-points): 60 s on 4 vCPUs (Intel Xeon)."]}}